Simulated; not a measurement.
{"step": "BBB* → B2* + B*", "face": "Al₃Ti(110)", "about": "Part of a survey of atoms and small clusters of C, B, Si and P, some with N or O, which a precursor or co-reactant might leave in the thermal atomic layer deposition of Al3Ti on itself. The slab was cut from the crystal at rev-vdW-DF2's lattice (a = 3.833, c = 8.610 Å), and is 8.1 Å thick, with its lowest 57% of atoms held and Al outermost. In rev-vdW-DF2 it had the lowest surface energy of 23 endings of 9 low-index faces that aren't polar, each in its smallest cell, at chemical potentials midway between those of the film's equilibria with its two neighbouring solids. In rev-vdW-DF2's tests of this slab with Cl, CO and an adatom, a finer k-mesh than the energies' moved an energy of adsorption by up to 0.03 eV (1.9%), a wider cell (where the site was the same) by 0.007 eV (0.5%), and more held layers by 0.07 eV (4.5%), where the percentages are of those energies' mean size.", "method": "Plane-wave PAW DFT in our DFT code. rev-vdW-DF2 made the structures and vibrations, from starts that learned potentials proposed, and r²SCAN+rVV10, optB88-vdW and RPBE are single points on those structures. optB88-vdW is close kin to rev-vdW-DF2, so their agreement shows little, and RPBE has no dispersion, so it binds large fragments too weakly. A star marks what is adsorbed. Each fragment is alone in its cell on a clean face, where a film that grows is crowded and rough. Energies are electronic, with no zero-point energy unless they say so. The slab is Al66Ti18, with its lowest 48 atoms held, in a cell of 1.40 nm² by 22.5 Å, with a dipole correction. Its k-mesh is 2×2 shifted for structures and 3×3 shifted for energies, which are extrapolated from a Gaussian smearing of 0.2 eV. Each energy had a search for lower electronic states. rev-vdW-DF2's also tested for a magnet, and the other methods have spin only where it found one. Wavenumbers are with the slab held still, so by the reduced mass the stretch of a bond to one of its atoms is too low, by up to about half where that atom is much the lighter. Reactants and products are each at their lowest found, and apart, from runs that aren't among those timed here. Atoms count as bonded within 1.22 times the sum of their covalent radii plus 0.1 Å, and hollows of different stacking aren't told apart.", "search": "The learned potential PET-MAD began 18 scans and 40 guesses with the bonds half made, and refined the lowest, which it also tried at 24 other places. Another learned potential climbed from 32 copies of the lowest tops. DFT tried 3 of the lowest paths, and a lower one may exist. Moves between sites and conformers are taken to be faster than the step. One calculator jumped between all these structures, which is the likely cause of any warning on its trajectory's energy.", "known_errors": ["Against 15 barriers of small molecules on Ru, Rh, Ir and NiAl, derived from measurements (three are those of functionals that match molecular beams, one of them RPBE), the mean absolute error was 0.41 eV (46% of the mean size) in rev-vdW-DF2, 0.50 (55%) in r²SCAN+rVV10, 0.35 (39%) in optB88-vdW and 0.16 (18%) in RPBE. On average rev-vdW-DF2 put the 7 from the gas 0.56 eV (77%) too low, the 5 splittings on the surface 0.29 eV (31%) too low and the 3 recombinations 0.28 eV (22%) too high. In rev-vdW-DF2, 29 differences between them of over 0.2 eV (0.87 on average) were 58% off, and 86% had the right sign. So rev-vdW-DF2 missed our pass mark (0.2 eV and 25%, with differences under 50% off and 85% right in sign). RPBE met it. Trends between faces are barely tested. No measured case had a halogen, a precursor or a large ligand, or was on Mo or a silicide.", "No measured case had B, Si, P, a bare cluster or a C–C scission, and the error in an energy of formation grows with each atom.", "A random 162 steps were searched again on PET-MAD alone, about three times as hard and from another seed. In rev-vdW-DF2 its top was over 0.1 eV lower (about 14% of a typical barrier) in 24, and that much higher in 11. Only 10 of the lower ones were converged saddles that lead to the products, and those were at most 0.5 eV lower.", "As a test of the program alone, VASP made r²SCAN+rVV10 single points on the same structures for 1099 steps of smaller fragments without spin. Its barriers differed from our DFT code's by a mean 0.004 eV (0.6% of their mean size), and by at most 0.03."], "outcome": "The top is a saddle that was converged on DFT's forces, with a negative curvature along its mode. DFT relaxations from its two sides gave the structures before and after it. Those could stop at 0.05 eV/Å, so either may be a shelf and no true minimum.", "top_above_the_reactants_eV": {"rev-vdW-DF2": 1.29, "r²SCAN+rVV10": 1.38, "optB88-vdW": 1.27, "RPBE": 1.37, "range": "0.11 eV, 8% of their mean size (0.11 eV without RPBE)"}, "reaction_energy_eV": {"rev-vdW-DF2": 0.72, "r²SCAN+rVV10": 0.76, "optB88-vdW": 0.71, "RPBE": 0.77, "range": "0.06 eV, 8% of their mean size (0.05 eV without RPBE)", "signs": "agree"}, "rates": {"about": "By transition-state theory, at kT/h over the highest in free energy of the top and the two sides, with no tunnelling, diffusion or count of equivalent paths. Where two fragments meet, a constant is per site, and is to be multiplied by both coverages. The adsorbate's atoms vibrate harmonically on a rigid slab, with imaginary modes and those under 50 cm⁻¹ raised to that, which understates the entropy of what is loosely bound.", "°C": [200, 300, 400], "forward": {"rev-vdW-DF2_zero_point_change_to_the_top_eV": -0.04, "rev-vdW-DF2_prefactor_over_the_top_at_300_°C_per_s": "8.3e+12", "log10_rate_constant_per_s": {"rev-vdW-DF2": [-0.4, 1.9, 3.6], "r²SCAN+rVV10": [-1.4, 1.2, 2.9], "optB88-vdW": [-0.3, 2.1, 3.7], "RPBE": [-1.3, 1.2, 3.0], "range": [1.1, 0.9, 0.8], "range_without_RPBE": [1.1, 0.9, 0.8]}}, "backward": {"rev-vdW-DF2_zero_point_change_to_the_top_eV": -0.03, "rev-vdW-DF2_prefactor_over_the_top_at_300_°C_per_s": "7.3e+12", "log10_rate_constant_per_s": {"rev-vdW-DF2": [7.0, 8.1, 8.8], "r²SCAN+rVV10": [6.5, 7.6, 8.4], "optB88-vdW": [7.2, 8.2, 8.9], "RPBE": [6.7, 7.8, 8.6], "range": [0.7, 0.6, 0.5], "range_without_RPBE": [0.7, 0.6, 0.5]}}}, "in_rev-vdW-DF2": {"apart": {"BBB*": "B to 3 Al and 1 Ti (×2); B to 2 Al and 1 Ti", "B*": "B to 4 Al and 1 Ti", "B2*": "B to 3 Al and 1 Ti (×2)"}, "along_the_path": {"before": {"eV_against_the_top_on_the_structures_mesh": -0.7, "parting_B2–B3_Å": 1.66, "bonded": "B to 3 Al and 1 Ti; B to 2 Al and 1 Ti; B to 4 Al and 1 Ti"}, "top": {"eV_against_the_top_on_the_structures_mesh": 0.0, "parting_B2–B3_Å": 2.32, "bonded": "B to 3 Al and 1 Ti; B to 2 Al and 1 Ti; B to 5 Al and 1 Ti"}, "after": {"eV_against_the_top_on_the_structures_mesh": -0.14, "parting_B2–B3_Å": 2.93, "bonded": "B to 3 Al and 1 Ti; B to 2 Al and 1 Ti; B to 5 Al and 1 Ti"}}, "at_the_top": {"bonds_to_the_slab_Å": {"B1–Al(s)": [2.19, 2.24, 2.35], "B1–Ti(s)": [2.22], "B2–Al(s)": [2.04, 2.12], "B2–Ti(s)": [2.33], "B3–Al(s)": [2.14, 2.17, 2.17, 2.19, 2.22], "B3–Ti(s)": [2.3]}, "own_bonds_Å": {"B1–B2": 1.6}, "bader_charge_e": -5.45, "bader_charges_e": {"B1": -1.43, "B2": -1.31, "B3": -2.71}, "work_function_eV": {"clean": 4.3, "with_it": 4.35}, "d_band_centre_of_the_bonded_atoms_when_clean_eV": 1.23, "largest_move_of_a_slab_atom_Å": 0.55, "wavenumbers_cm-1": "219 285 393 407 447 462 497 550 1016", "structure_Å": "B1 0.00 0.00 0.46; B2 1.22 0.99 0.76; B3 1.28 2.33 -1.14; Ti(s) 1.24 0.05 -1.37; Al(s) -1.54 -0.04 -1.15; Al(s) -0.14 -2.17 0.17; Al(s) -0.38 2.31 0.33; Al(s) 2.76 2.31 0.48; Al(s) -0.20 2.10 -2.70; Al(s) 2.71 2.05 -2.71; Al(s) 1.19 4.50 -1.05"}}, "doubts": ["Some of these results are doubtful; see the notes after them."], "notes_on_the_results": {"doubts": ["BBB* moves an atom of the slab by 0.77 Å, so it doesn't simply lie on the face as that was cut.", "B* moves an atom of the slab by 1.06 Å, so it doesn't simply lie on the face as that was cut.", "On a rigid slab the saddle has no imaginary mode, so its lowest one is left out of the rates."]}, "run_times": ["a search for a fragment's poses with the learned potential PET-MAD (87 atoms): 480 s on 16 vCPUs (Intel Xeon).", "a search for a step's saddles with the learned potential PET-MAD (87 atoms): 1,111 s on 16 vCPUs (AMD EPYC).", "rev-vdW-DF2 search for a saddle and its ends in our DFT code, with the learned potential PET-MAD choosing the steps, 2 runs (87 atoms): 333 to 484 s each on 16 vCPUs (Intel Xeon).", "rev-vdW-DF2 relaxation of a slab in our DFT code (84 atoms): 22 s on 16 vCPUs (AMD EPYC).", "rev-vdW-DF2 single point on a slab in our DFT code, with a search for lower electronic states, 3 runs (84 to 87 atoms): 23 to 285 s each on 16 vCPUs (AMD EPYC).", "r²SCAN+rVV10 single point on a slab in our DFT code, with a search for lower electronic states, 2 runs (84 to 87 atoms): 92 to 110 s each on 16 vCPUs (AMD EPYC).", "optB88-vdW single point on a slab in our DFT code, with a search for lower electronic states, 2 runs (84 to 87 atoms): 41 to 43 s each on 16 vCPUs (AMD EPYC, Intel Xeon).", "RPBE single point on a slab in our DFT code, with a search for lower electronic states, 2 runs (84 to 87 atoms): 31 to 98 s each on 16 vCPUs (AMD EPYC, Intel Xeon).", "searches for saddles and their ends with a learned potential, and not DFT (87 atoms): 6 s on one shared H100.", "rev-vdW-DF2 force constants of an adsorbate by finite differences in our DFT code (87 atoms): 468 s on 16 vCPUs (Intel Xeon)."]}